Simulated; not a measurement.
{"formula": "Cd5(BO3)3F", "space_group": "Cm", "property": "Bader charges", "method": {"name": "r²SCAN, with Bader's analysis of the density", "program": "our DFT code", "known_error": "In our tests on over 100 crystals, our DFT code's and VASP's mean charges of an element differed by 0.01 e in the median, and by about 0.3 e at most, in perchlorates, where our DFT code's match a calculation with all the electrons."}, "notes": ["Sites are numbered by element in the order of the structure's list, and are given only where an element's atoms differ by 0.05 e or more.", "A Bader charge is not an oxidation state: in a salt it's usually smaller, and in an alloy it also counts how the atoms share the space.", "Our own script averages the atoms' charges, and gives any maximum of the density on a bond between two like atoms of a non-metal or metalloid to those atoms.", "The remaining notes are on the crystal's structure and ground state.", "The gap of an oxide of Zn, Cd, In or tetravalent Sn in r²SCAN is often half the real one."], "structure": {"cell": {"a": 8.039, "b": 15.888, "c": 3.431, "beta": 99.59}, "sites": [["Cd", "2a", 0, 0, 0], ["Cd", "4b", 0.1076, 0.3813, 0.2874], ["Cd", "4b", 0.2296, 0.1765, 0.6274], ["B", "2a", 0.3512, 0, 0.6775], ["B", "4b", 0.4106, 0.3032, 0.0453], ["O", "2a", 0.1794, 0, 0.5796], ["O", "4b", 0.0497, 0.1448, 0.0613], ["O", "4b", 0.2552, 0.3263, 0.8391], ["O", "4b", 0.4215, 0.2273, 0.2394], ["O", "4b", 0.4373, 0.0753, 0.7259], ["F", "2a", 0.7947, 0, 0.395]], "relaxed_in": "r²SCAN", "starting_structure": "a measured one from the Crystallography Open Database"}, "values": {"mean_charges_e": {"Cd": 1.39, "B": 2.41, "O": -1.49, "F": -0.78}, "charges_of_unlike_sites_e": {"Cd1": 1.43, "Cd2": 1.4, "Cd3": 1.37}, "mean_basin_volumes_Å3": {"Cd": 14.4, "B": 1.6, "O": 13.9, "F": 14.4}}, "ground_state": {"method": "r²SCAN", "program": "our DFT code", "energy_above_hull_meV_per_atom": 1, "magnetic_order": "none"}, "run_times": {"this_property": ["Our DFT code, r²SCAN single point with Bader charges (18 atoms, 192 k-points): 21 s on 16 vCPUs (AMD EPYC)."]}}